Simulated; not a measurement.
{"formula": "Fe4CoRh", "space_group": "C2/m", "property": "magnetic ground state among collinear orders", "method": {"name": "r²SCAN", "program": "dft", "known_error": "On metals of V to Ni other than oxides and halides in our tests, it told rightly whether a magnet has a net moment or is an antiferromagnet in 82 of 96, made strong magnets' net moments 14% too large on average, and gave moments to 13 of 22 that have no magnetic order. Its competing phases and elements may have used any of our builds. Put on one zero, their energies agreed within 0.13 meV per atom in nine of ten, but about one magnetic run in fifty ended in another state."}, "notes": ["The moments are spins alone, and a site's is that within a sphere whose radius is about 0.4 of its atom's shortest bond.", "A label such as Fe1 counts that element's sites, in the structure's order.", "Moments that are too large can reverse the polarisation's sign, as they do in iron.", "r²SCAN puts the magnetic metals Cr, Fe and Co too low in energy beside many of their compounds, so one that has been made can seem unstable, most of all where that element is among its competing phases.", "In our tests r²SCAN made most magnetic metals' net moments too large, a few by over half. A weak moment can be several times too large, and even a large one may not be real."], "caution": "Some of these results are doubtful; see the notes after them.", "values": {"magnetic_order": "ferromagnetic", "kind_of_order_is_decided_in_this_method": true, "net_moment_μB_per_formula_unit": 14.45, "magnetisation_T": 2.3, "site_moments_μB": {"Fe1": 3.07, "Fe2": 3.02, "Co": 1.98, "Rh": 0.97}, "spin_polarisation_at_fermi_level_percent": -46, "list_of_orders": [{"order": "parallel spins", "energy_meV_per_magnetic_atom": 0}, {"order": "spins opposed in none of the Fe2–Fe2 pairs at 2.47 Å, none of the Co–Fe2 pairs at 2.48 Å, none of the Co–Fe1 pairs at 2.50 Å and all of the Fe1–Fe1 pairs at 2.56 Å", "energy_meV_per_magnetic_atom": 141}, {"order": "spins opposed in none of the Fe2–Fe2 pairs at 2.47 Å, half of the Co–Fe2 pairs at 2.48 Å, none of the Co–Fe1 pairs at 2.50 Å and none of the Fe1–Fe1 pairs at 2.56 Å", "energy_meV_per_magnetic_atom": 252}, {"order": "spins opposed in all of the Fe2–Fe2 pairs at 2.47 Å, none of the Co–Fe2 pairs at 2.48 Å, none of the Co–Fe1 pairs at 2.50 Å and none of the Fe1–Fe1 pairs at 2.56 Å", "energy_meV_per_magnetic_atom": 340}]}, "structure": {"cell": {"a": 9.27, "b": 2.886, "c": 5.766, "beta": 107.99}, "sites": [["Fe", "4i", 0.3317, 0, 0.6748], ["Fe", "4i", 0.3343, 0, 0.1585], ["Co", "2a", 0, 0, 0], ["Rh", "2c", 0, 0, 0.5]], "relaxed_in": "r²SCAN", "starting_structure": "a calculated one from the Alexandria database"}, "ground_state": {"method": "r²SCAN", "program": "dft", "energy_above_hull_meV_per_atom": 18}, "notes_on_the_results": {"notes": ["By their coarse meshes of k-points, the list's energies can be several meV off.", "The polarisation is averaged over about 0.1 eV, and is negative since it favours the minority spin.", "This is the lowest state found from 28 collinear starts. The list's distances and energies, per Fe or Co atom, are from rougher runs with fewer k-points, on the structure relaxed from parallel spins. With the two compared states relaxed and with the full k-points, the best other state lies 136 meV per Fe or Co atom higher. The list leaves out further states, from +346 up.", "The ground state leaves out spin–orbit coupling, which is strong on Rh, and can change or remove the moments, and with them the order and any gap."]}}